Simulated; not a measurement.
{"formula": "Ti8Sn2Te", "space_group": "C2/m", "property": "Bader charges", "method": {"name": "r²SCAN, with Bader's analysis of the density", "program": "our DFT code", "known_error": "In our tests on over 100 crystals, our DFT code's and VASP's mean charges of an element differed by 0.01 e in the median, and by about 0.3 e at most, in perchlorates, where our DFT code's match a calculation with all the electrons."}, "notes": ["Sites are numbered by element in the order of the structure's list, and are given only where an element's atoms differ by 0.05 e or more.", "A Bader charge is not an oxidation state: in a salt it's usually smaller, and in an alloy it also counts how the atoms share the space.", "Our own script averages the atoms' charges, and gives any maximum of the density on a bond between two like atoms of a non-metal or metalloid to those atoms.", "Electrons between the atoms, as in an electride, count as an atom's unless the density has a maximum there.", "The values leave out spin–orbit coupling.", "The remaining notes are on the crystal's structure and ground state.", "r²SCAN can give a metal moments that are too large, or that the real one lacks, and can choose the wrong order."], "values": {"mean_charges_e": {"Ti": 0.54, "Sn": -1.48, "Te": -1.39}, "charges_of_unlike_sites_e": {"Ti1": 0.45, "Ti2": 0.45, "Ti3": 0.64, "Ti4": 0.64}, "mean_basin_volumes_Å3": {"Ti": 14.8, "Sn": 27.7, "Te": 27.2}}, "structure": {"cell": {"a": 16.009, "b": 4.795, "c": 5.259, "beta": 94.64}, "sites": [["Ti", "4i", 0.089, 0, 0.5343], ["Ti", "4i", 0.1719, 0, 0.1045], ["Ti", "4i", 0.2656, 0, 0.6682], ["Ti", "4i", 0.4544, 0, 0.733], ["Sn", "4i", 0.3505, 0, 0.2099], ["Te", "2a", 0, 0, 0]], "relaxed_in": "r²SCAN", "starting_structure": "a calculated one from the Alexandria database"}, "ground_state": {"method": "r²SCAN", "program": "our DFT code", "energy_above_hull_meV_per_atom": 67, "magnetic_order": "antiferromagnetic"}, "run_times": {"this_property": ["Our DFT code, r²SCAN single point with Bader charges (11 atoms, 450 k-points, spin-polarised): 3.3 min on 16 vCPUs (Intel Xeon)."]}}